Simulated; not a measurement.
{"formula": "LiScCoSb", "space_group": "F-43m", "property": "refractive index and optical absorption", "method": {"name": "r²SCAN by independent particles, moved to HSE06's gap, without excitons, local fields, phonons or spin–orbit coupling", "program": "dft", "known_error": "In our tests on 54 crystals with direct gaps over 1.2 eV, it missed the refractive index measured below the gap by 3% on average, while Abbe numbers were about a quarter too high, and absorption near the edge was often only half the measured."}, "notes": ["The onsets share the error of HSE06's gap. In our tests on eight compounds of Cr, Fe, Co or Ni without moments, HSE06's gap was always wider than the measured one, by 0.5 to 2.3 eV, about as much as it lay above plain r²SCAN's.", "Coordinates of k are in the reciprocal axes of the conventional cell.", "The remaining notes are on the crystal's structure and ground state.", "r²SCAN puts the magnetic metals Cr, Fe and Co too low in energy beside many of their compounds, so one that has been made can seem unstable, most of all where that element is among its competing phases."], "caution": "Some of these results are doubtful; see the notes after them.", "structure": {"cell": {"a": 6.214}, "sites": [["Li", "4a", 0, 0, 0], ["Sc", "4c", 0.25, 0.25, 0.25], ["Co", "4b", 0.5, 0.5, 0.5], ["Sb", "4d", 0.75, 0.75, 0.75]], "relaxed_in": "r²SCAN", "starting_structure": "a calculated one from the Open Quantum Materials Database"}, "values": {"refractive_index_at_long_wavelengths": 4.2, "electronic_permittivity": 17.7, "refractive_index_at_589_nm": 5.49, "abbe_number": null, "onset_of_direct_absorption_at_1_per_μm_eV": 1.63, "onset_above_band_gap_eV": 0.32, "onset_of_direct_absorption_at_10_per_μm_eV": 1.65, "direct_absorption_at_589_nm_per_μm": 38, "efficiency_of_an_ideal_solar_cell_0.5_μm_thick_by_direct_absorption_percent": 22.7}, "ground_state": {"method": "r²SCAN", "program": "dft", "energy_above_hull_meV_per_atom": 145, "magnetic_order": "none"}, "notes_on_the_results": {"notes": ["Every transition is moved up by 0.26 eV, which makes the least direct gap 1.63 eV, as in HSE06. The band gap in HSE06 is 1.31 eV, and without phonons nothing is absorbed between the two.", "The transition across r²SCAN's least direct gap, at a point near k = (0.25, 0.25, 0), is allowed: its Kane energy 2|p|²/m is 1.59 eV, as a mean over polarisations.", "Up to 9 eV, the mean ε₂, smoothed by 0.1 eV, has peaks of 28 at 2.4 eV, 23 at 3.3 eV, 12 at 6.1 eV and 10 at 6.8 eV.", "Light of 589 nm lies above the direct gap, so the index there is the real part of a complex one, which we haven't tested and which can change fast with the wavelength. The index doesn't rise from 656 nm to 486, where it is 5.40 and 4.01, so it has no Abbe number.", "Sunlight (AM1.5G) offers 35.7 mA/cm² above the band gap of 1.31 eV, of which a film 500 nm thick on a mirror, with no reflection at its front, absorbs 24.6 by direct transitions. With only the radiative loss of a perfect absorber with that gap, a film's efficiency would be 22.7%. With so indirect a gap a real film also absorbs with a phonon's help, as silicon does, and could be far more efficient.", "The remaining notes are on the crystal's structure and ground state.", "Without spin–orbit coupling, a narrow gap in r²SCAN of a compound of Sb, Te, Hg or Tl can be too wide as well as too narrow."]}, "run_times": {"this_property": ["HSE06 single point with band energies (4 atoms, 6×6×6 k-mesh, bands at 4 k-points): 7 s on 16 vCPUs (AMD EPYC).", "r²SCAN single point with independent-particle optics (4 atoms, 7×7×7 k-mesh, 47 bands, k·p interpolation between the k-points): 14 s on 4 vCPUs (AMD EPYC).", "r²SCAN single point with independent-particle optics (4 atoms, 7×7×7 k-mesh, 1 k-point for the optics, 17 empty bands): 6 s on 4 vCPUs (AMD EPYC).", "Together these used 3.2 vCPU-minutes."]}}